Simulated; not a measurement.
{"formula": "Ni3Pt", "space_group": "I4/mmm", "property": "electric field gradients and quadrupole couplings", "method": {"name": "r²SCAN", "program": "our DFT code", "known_error": "These runs use our DFT code's usual PAW data, as the ground state did."}, "notes": ["The gradients are for atoms at rest. Vzz is the tensor's principal value of largest size. A coupling is the size of eQVzz/h, for the isotope's tabulated quadrupole moment Q (Stone, IAEA, INDC(NDS)-0833, 2021). A site's number counts its element's sites in the structure's order.", "Spin–orbit coupling is left out, which can move the gradients at and beside Pt. In our tests it moved some heavy elements' by next to nothing, and Bi's in Bi₂Se₃ by over half.", "We haven't compared a gradient at Pt with measurement, so the known error doesn't cover it.", "The gradients are those of the magnetic state, whose order, uneven filling of the orbitals or slight distortion can give a site a gradient or an asymmetry that the structure's symmetry forbids. Where it makes a site's atoms differ, the largest is given. An NQR line leaves out the hyperfine field of that order, which would split it.", "The remaining notes are on the crystal's structure and ground state.", "r²SCAN can give a metal moments that are too large, or that the real one lacks, and can choose the wrong order."], "caution": "Some of these results are doubtful; see the notes after them.", "values": {"sites": {"Ni1": {"Vzz_1e21_V_per_m2": -0.12, "asymmetry": 0.0, "isotope": "61Ni", "quadrupole_coupling_size_MHz": 0.482, "highest_NQR_line_MHz": 0.241}, "Ni2": {"Vzz_1e21_V_per_m2": 0.24, "asymmetry": 0.0, "isotope": "61Ni", "quadrupole_coupling_size_MHz": 0.954, "highest_NQR_line_MHz": 0.477}, "Pt": {"Vzz_1e21_V_per_m2": 0.04, "asymmetry": 0.0, "Vzz_axis": "along c"}}}, "structure": {"cell": {"a": 3.629, "c": 7.211}, "sites": [["Ni", "2a", 0, 0, 0], ["Ni", "4d", 0, 0.5, 0.25], ["Pt", "2b", 0, 0, 0.5]], "relaxed_in": "r²SCAN", "starting_structure": "a calculated one from the Materials Project"}, "ground_state": {"method": "r²SCAN", "program": "our DFT code", "energy_above_hull_meV_per_atom": 0, "magnetic_order": "ferromagnetic"}, "notes_on_the_results": {"notes": ["At Pt, a coarser mesh of k-points changes the gradient by 48%.", "By Löwdin's projections in our DFT code, Pt's d orbitals hold 9.06 electrons, and dxy + dx²−y² − (dxz + dyz)/2 − dz² is 0.00, with z along the axis of Vzz. These counts move charge from anions to cations, so they compare only between sites with like neighbours, and to about 0.03 electron. A positive imbalance makes Vzz more positive, but uneven p orbitals, which aren't counted, often outweigh it.", "The gradient at Pt is what is left of large parts that cancel.", "The gradient at Ni1 and Ni2 is less sure than the known error says. In our repeats of gradients over 0.3 × 10²¹ V/m² that passed our other checks, our DFT code's and VASP's sizes differed by over a quarter at 17 of 48 sites of Ni, against 4% of the sites of most other elements.", "At Ni1 and Ni2, a coarser mesh of k-points may change the gradient by up to a quarter, or by 0.04 × 10²¹ V/m² where it is small."]}, "run_times": {"this_property": ["Our DFT code, r²SCAN single point with electric field gradients (4 atoms, 21,296 k-points, spin-polarised): 83 s on 16 vCPUs (Intel Xeon).", "Our DFT code, r²SCAN single point with electric field gradients on a coarser k-mesh as a check (4 atoms, 8,192 k-points, spin-polarised): 75 s on 4 vCPUs (Intel Xeon).", "Our DFT code, r²SCAN single point (4 atoms, 4,500 k-points, spin-polarised): 77 s on 4 vCPUs (AMD EPYC).", "Together these used 32 vCPU-minutes."]}}